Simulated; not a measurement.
{"formula": "Cu3PS4", "space_group": "I-42m", "property": "electronic permittivity and Born charges", "method": {"name": "HSE06 perturbation theory, with the ions held, on the structure from r²SCAN", "program": "dft", "known_error": "In our tests of HSE06 on 19 crystals without moments, the electronic permittivity was typically 2% from the measured one, and at worst 35% too low."}, "notes": ["Those differ slightly, which adds to the error of any difference between the runs, and can by itself fail a check.", "The indices and the reflectance, at normal incidence, hold well below the gap and above the vibrations, and the polarisability is by Clausius and Mossotti's relation. A single permittivity is a mean over directions, and the single index and the reflectance follow from the mean electronic permittivity. The principal indices are listed lowest first, and the birefringence is their spread.", "Tensors have x along a and y in the plane of a and b, and a Born tensor is that of the atom at its site's listed position, with a row for each direction of the field. An element's sites are numbered in the structure's order.", "The structure's stability wasn't tested in HSE06.", "The remaining notes are on the crystal's structure and ground state.", "r²SCAN puts Cu's and Ag's filled d levels too high, so such a compound's gap is typically 0.6 to 1.1 eV too narrow, and can close."], "caution": "Some of these results are doubtful; see the notes after them.", "structure": {"cell": {"a": 5.188, "c": 10.201}, "sites": [["Cu", "2a", 0, 0, 0], ["Cu", "4d", 0, 0.5, 0.25], ["P", "2b", 0, 0, 0.5], ["S", "8i", 0.232, 0.232, 0.3805]], "relaxed_in": "r²SCAN", "starting_structure": "a calculated one from the Open Quantum Materials Database"}, "values": {"electronic_permittivity": 7.26, "refractive_index": 2.69, "principal_refractive_indices": [2.682, 2.682, 2.72], "birefringence": 0.039, "reflectance_below_the_gap": 0.21, "electronic_polarisability_Å3_per_formula_unit": 22.2, "electronic_permittivity_tensor": [[7.19, 0, 0], [0, 7.19, 0], [0, 0, 7.4]], "born_charges_e": [{"site": "Cu1", "mean": 0.76, "tensor": [[0.93, 0, 0], [0, 0.93, 0], [0, 0, 0.43]]}, {"site": "Cu2", "mean": 0.7, "tensor": [[0.68, -0.15, 0], [0.15, 0.68, 0], [0, 0, 0.75]]}, {"site": "P", "mean": 3.01, "tensor": [[2.99, 0, 0], [0, 2.99, 0], [0, 0, 3.06]]}, {"site": "S", "mean": -1.29, "tensor": [[-1.32, -0.49, 0.41], [-0.49, -1.32, 0.41], [0.44, 0.44, -1.25]]}]}, "ground_state": {"method": "r²SCAN", "program": "dft", "energy_above_hull_meV_per_atom": 6, "magnetic_order": "none"}, "notes_on_the_results": {"notes": ["The field's first k-mesh was too coarse, so HSE06's response is from a finer one.", "Where the gap without exact exchange is narrow or closed, as it is here, HSE06's electronic permittivity can be far off.", "The remaining notes are on the crystal's structure and ground state.", "The crystal lies 6 meV per atom above another structure of this formula, a measured one (COD 8104123) in space group Pmn2_1."]}, "run_times": {"this_property": ["HSE06 single point (8 atoms, 75 k-points): 16 s on 16 vCPUs (AMD EPYC).", "HSE06 DFPT permittivity and Born charges with their ground state (8 atoms, 75 k-points): 7.6 min on 16 vCPUs (AMD EPYC).", "HSE06 DFPT permittivity and Born charges with their ground state (8 atoms, 245 k-points): 17 min on 32 vCPUs (AMD EPYC).", "r²SCAN DFPT permittivity and Born charges with their ground state (8 atoms, 75 k-points): 1.9 min on 4 vCPUs (AMD EPYC).", "r²SCAN DFPT permittivity and Born charges with their ground state (8 atoms, 144 k-points, further k-points of its own for the field's response): 18 s on 16 vCPUs (AMD EPYC).", "Together these used 12 vCPU-hours."]}}